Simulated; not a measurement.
{"formula": "CoNi2", "space_group": "Pm", "property": "plasma frequency and Fermi velocity", "method": {"name": "r²SCAN", "program": "The DFT code and BoltzTraP2 26.3.1", "known_error": "In our tests on 28 metals, its plasma frequencies missed the measured ones by 13% in the median and were mostly too high, most of all in the magnets Fe and FeSn, at 1.7 and 2.6 times the measured."}, "notes": ["BoltzTraP2 interpolated the bands from 855 irreducible k-points. The sums over the Fermi surface are at 300 K, without spin–orbit coupling. The plasma frequency is Drude's, unscreened. All electrons are taken to have one mean free path λ, which isn't calculated. Correlations that make electrons heavier are left out.", "These are the figures of the magnetic order that is given, and can change much with that order.", "The remaining notes are on the crystal's structure and ground state.", "r²SCAN puts the magnetic metals Cr, Fe and Co too low in energy beside many of their compounds, so one that has been made can seem unstable, most of all where that element is among its competing phases.", "r²SCAN can give a metal moments that are too large, or that the real one lacks, and can choose the wrong order."], "values": {"plasma_frequency_eV": 6.4, "rms_fermi_velocity_1e5_m_per_s": 3.83, "resistivity_times_mean_free_path_1e-16_ohm_m2": 6.87, "lowest_plasma_frequency_eV": 5.79, "highest_plasma_frequency_eV": 7.25, "resistivity_times_mean_free_path_along_best_axis_1e-16_ohm_m2": 4.93, "resistivity_times_mean_free_path_along_worst_axis_1e-16_ohm_m2": 9.07, "spin_polarisation_of_current_percent": 64}, "structure": {"cell": {"a": 4.289, "b": 2.456, "c": 6.205, "beta": 103.66}, "sites": [["Co", "1a", 0, 0, 0], ["Co", "1b", 0.2784, 0.5, 0.3272], ["Ni", "1a", 0.2221, 0, 0.6625], ["Ni", "1a", 0.7785, 0, 0.3302], ["Ni", "1b", 0.4992, 0.5, 0.997], ["Ni", "1b", 0.7227, 0.5, 0.6646]], "relaxed_in": "r²SCAN", "starting_structure": "a calculated one from the Alexandria database"}, "ground_state": {"method": "r²SCAN", "program": "dft", "energy_above_hull_meV_per_atom": 37, "magnetic_order": "ferromagnetic"}, "notes_on_the_results": {"notes": ["The plasma frequency is 7.25 eV along b, 6.06 at 6° from the normal to the bc plane and 5.79 at 6° from c, with a root mean square of 6.40.", "The resistivity times λ is 4.93 × 10⁻¹⁶ Ω m² along b, 8.10 at 6° from a and 9.07 at 6° from the normal to the ab plane, with a harmonic mean of 6.87.", "The mean plasma frequency is 5.79 eV for the majority spin and 2.71 eV for the minority spin, which add in squares. In these sums the two spins have 0.14 and 1.00 states per eV and atom, with root-mean-square velocities of 10.0 and 1.73 × 10⁵ m/s. With one relaxation time, the current's spin polarisation is 64%, in favour of the majority spin.", "The remaining notes are on the crystal's structure and ground state.", "Another structure of this formula, one from Alexandria in space group Immm, lies 31 meV per atom below the crystal."]}, "run_times": {"this_property": ["r²SCAN single point with band energies, 4 runs (6 atoms, 1,320 k-points, spin-polarised): from 21 s (bands at 315 k-points) to 25 s (bands at 320 k-points) on 16 vCPUs (AMD EPYC), summing to 93 s.", "BoltzTraP2, band interpolation and Boltzmann transport, 2 runs (6 atoms, 19 bands): 35 s (315 irreducible k-points) and 36 s (855 irreducible k-points) on 4 vCPUs (AMD EPYC).", "Together these used 30 vCPU-minutes."]}}